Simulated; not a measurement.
{"material": "amorphous SiO₂/largely crystalline HfO₂ with an oxide layer of 75% Dy and 25% Zr", "family": "dipole layers between amorphous silica and largely crystalline hafnia", "design": {"dopant": "Dy", "codopant": "Zr", "share": 25}, "added_cations_1e14_per_cm2": {"Dy": 5.44, "Zr": 1.81}, "method": "Learned potentials made this structure. NEP89 quenched the two films, and PET-MAD relaxed them, and then, with every mass set to 25 u, melted the middle of the stack at 5000 K, held it at 3200 K for 4.5 ps, cooled it to 1400 K in 9 ps and then to 100 K, and relaxed it. r²SCAN in our DFT code at 500 eV (PAW, Γ point, dipole correction) then relaxed it for up to 12 steps, towards 0.12 eV/Å. Atoms tagged 0 stayed where the potentials put them, and those tagged 2 moved as one body. The undoped stacks' and crystalline oxides' values were calculated beforehand in our DFT code, with the same PAW files. A threshold shift is the vacuum step of a blank, which is the same stack with a layer of HfO₂, less this stack's. The learned potential is poor for open 4f shells, so it melted Y in place of Dy, and only the DFT relaxation tells the two apart. There Dy is trivalent, with its 4f electrons held in the core, so their levels are left out of the gap.", "check_against_measurements": "This method missed its check: for six elements, differences between mean shifts were 0.32 V off, where 0.25 was allowed and predicting no change gives 0.44. That supports a large change's direction, and not its size. The other quantities are unchecked. Measured with Dy alone, in other stacks: about −0.25 V from a 1 nm cap, of which an unknown share reached the interface (Van Elshocht et al., Journal of Vacuum Science and Technology B 27, 209, 2009). No measured shift was compared for Zr.", "limits": "There is no silicon channel, gate metal or fixed charge, and the layer was put at the interface by hand. The potentials have no explicit long-range electrostatics. PET-MAD's energies favour large dipoles more than r²SCAN's do, so it probably exaggerates differences between layers. The slab's free faces can set its gap. The melt's height is fixed by an assumed volume for each oxide, which the added thickness mostly repeats.", "note": "This is one small glass. Its step scatters from glass to glass by 0.6 to 1.2 V, depending on the layer, so only the mean of many is a prediction. A state's shares are as our DFT code divides it among the atoms, and another division would give other shares.", "caution": "Some of these results are doubtful; see the notes after them.", "zero_of_the_shifts": "The blank only adds HfO₂ to HfO₂, which should shift nothing, yet its vacuum step lies 0.26 ± 0.05 V from that of the stack with no layer, for an unknown cause. So the zero of these shifts is unsure by about that much, and those from the blank were mostly more negative than the measured ones.", "threshold_shift_of_all_cells_V": {"mean": -0.361, "standard_error": 0.074, "cells": 127, "mean_from_the_stack_with_no_layer": -0.1}, "r2SCAN": {"vacuum_step_hafnia_less_silica_eV": -1.337, "slab_gap_eV": 3.965, "highest_filled_state_shares": {"Si": 0.0, "O": 0.94, "Hf": 0.05, "Dy": 0.01, "Zr": 0.0}, "lowest_empty_state_shares": {"Si": 0.0, "O": 0.41, "Hf": 0.43, "Dy": 0.02, "Zr": 0.15}, "threshold_shift_V": -0.637, "largest_force_left_eV_per_angstrom": 0.113, "dopants": {"Dy": {"effective_coordination_number": 5.55, "oxygen_bond_angstrom": 2.269, "share_of_its_oxygens_on_Si": 0.46, "share_of_its_oxygens_on_Hf": 0.68}, "Zr": {"effective_coordination_number": 3.77, "oxygen_bond_angstrom": 2.02, "share_of_its_oxygens_on_Si": 0.33, "share_of_its_oxygens_on_Hf": 0.56}}, "Si_O_Si_bridges": 40, "oxygens_on_one_Si": 16, "O_O_bonds": 0}, "structure_from_the_learned_potentials": {"cell_angstrom": [10.5, 10.5, 29.0], "elements": "Si Si O O O Si O Si Si O O Si O O Si O O O O O O Si O O Si Si Si Si O O O Si O O O O Si O Si O O O O O Si O O O Si O O Si O Si O O Si O O O Si O Si O O O O O Si O Si O O O O Hf O Hf O Hf O O Hf O Hf Hf O O Hf O O O Hf O Hf O Hf O O O Hf O Hf O Hf Hf O Hf O O O O O O O O O O O O Hf O O O O Hf Hf O O Hf O O O Hf Hf Hf O Hf O O Hf O O O O O O Dy Dy Dy O O O O Zr O O O Dy O O Dy Dy Zr O", "tags": "011011000100011110110110101111011001110111111100100100111010000011000100212111112222122221121212211111221112212111212121221212121222212221112211111111111111111111111", "positions_angstrom": [[5.265, 9.789, 6.156], [7.621, 5.705, 9.204], [0.349, 4.655, 11.381], [4.364, 3.748, 6.561], [8.598, 4.984, 10.24], [9.282, 1.308, 11.555], [2.082, 4.79, 7.212], [4.171, 7.804, 8.169], [0.012, 1.104, 6.883], [1.405, 4.484, 14.141], [4.382, 6.175, 7.889], [0.307, 8.926, 5.892], [2.952, 1.602, 7.366], [3.953, 3.588, 14.602], [10.274, 8.832, 10.898], [5.368, 3.258, 16.698], [7.167, 7.955, 12.562], [5.263, 8.869, 7.534], [6.928, 3.026, 13.488], [9.817, 8.002, 12.288], [6.665, 4.502, 8.682], [2.9, 8.078, 11.003], [1.778, 2.941, 9.096], [0.81, 10.486, 5.995], [8.551, 8.235, 13.416], [8.231, 9.89, 6.128], [3.92, 5.326, 11.397], [6.695, 6.554, 11.868], [2.165, 2.066, 13.284], [7.667, 1.108, 11.748], [0.596, 0.721, 8.381], [2.164, 3.43, 18.146], [9.923, 1.586, 12.991], [3.448, 6.298, 5.52], [4.139, 8.991, 5.23], [5.163, 6.094, 12.168], [2.652, 3.552, 13.611], [6.956, 1.434, 16.064], [2.056, 1.378, 8.699], [2.767, 6.478, 11.3], [9.411, 8.187, 9.707], [9.438, 0.393, 16.286], [6.81, 6.686, 10.249], [8.772, 9.663, 14.123], [9.932, 4.08, 10.218], [6.162, 3.027, 10.926], [1.498, 8.148, 5.1], [10.365, 4.466, 8.688], [6.469, 2.091, 12.197], [6.758, 9.815, 5.47], [2.825, 8.132, 7.311], [5.605, 3.611, 9.525], [8.307, 6.558, 7.981], [2.994, 7.885, 5.703], [3.9, 8.159, 9.72], [2.766, 0.706, 9.967], [7.685, 4.433, 13.874], [8.932, 0.849, 6.52], [8.792, 7.009, 14.439], [9.318, 9.075, 5.202], [3.603, 5.219, 6.781], [0.397, 2.699, 6.773], [4.455, 2.186, 7.168], [5.073, 0.924, 6.331], [4.404, 4.611, 10.016], [9.554, 2.5, 10.479], [5.297, 2.321, 8.567], [10.45, 8.149, 7.31], [1.056, 3.74, 7.881], [7.651, 5.407, 12.556], [9.045, 8.014, 8.139], [8.076, 9.159, 7.561], [2.113, 5.756, 23.84], [9.075, 3.236, 16.756], [9.109, 5.756, 23.836], [0.059, 0.546, 14.546], [6.903, 5.08, 15.12], [4.048, 5.417, 19.764], [5.63, 6.919, 19.685], [10.038, 8.543, 18.369], [9.102, 2.946, 23.896], [2.108, 0.505, 23.846], [0.36, 1.797, 23.474], [0.364, 0.544, 21.89], [7.417, 0.223, 19.696], [9.115, 9.635, 22.376], [9.114, 0.507, 23.848], [0.359, 3.27, 22.088], [3.861, 7.046, 23.472], [6.166, 7.097, 16.652], [5.589, 9.993, 20.296], [5.61, 8.196, 23.899], [7.336, 5.779, 19.775], [5.606, 0.505, 23.832], [1.974, 6.928, 16.831], [7.368, 0.538, 21.89], [2.112, 4.383, 22.369], [8.503, 1.71, 18.786], [3.43, 8.577, 16.804], [3.65, 10.388, 18.7], [7.554, 9.946, 16.028], [6.022, 1.861, 19.104], [9.106, 4.381, 22.37], [7.347, 5.792, 21.89], [10.234, 1.649, 17.747], [7.177, 2.88, 17.57], [1.685, 9.981, 14.41], [5.604, 4.386, 22.373], [2.113, 2.948, 23.897], [8.987, 4.548, 20.312], [2.111, 8.198, 23.898], [3.673, 6.216, 17.969], [3.847, 0.616, 15.588], [2.232, 4.343, 16.785], [7.365, 8.516, 22.087], [8.937, 9.509, 20.098], [5.606, 5.754, 23.851], [1.023, 7.129, 18.843], [3.849, 0.536, 21.885], [0.569, 3.817, 18.552], [5.611, 9.627, 22.369], [5.603, 2.946, 23.897], [0.851, 8.561, 16.75], [3.862, 8.512, 22.079], [6.844, 9.844, 17.951], [3.856, 1.796, 23.466], [0.215, 4.054, 15.841], [3.858, 3.26, 22.071], [5.72, 4.435, 20.28], [7.36, 7.045, 23.474], [0.364, 8.516, 22.077], [0.365, 5.793, 21.885], [7.353, 3.266, 22.078], [0.194, 5.502, 19.741], [0.364, 7.05, 23.468], [2.112, 9.634, 22.371], [3.865, 5.789, 21.888], [7.984, 6.437, 16.419], [5.967, 9.508, 14.968], [2.104, 4.994, 20.321], [7.356, 1.799, 23.468], [9.116, 8.196, 23.9], [7.338, 4.942, 17.894], [1.905, 1.84, 18.076], [0.744, 2.005, 15.82], [0.002, 5.937, 16.396], [0.361, 10.397, 18.488], [10.462, 5.774, 13.054], [3.906, 8.838, 14.652], [5.09, 8.513, 18.271], [3.556, 3.433, 19.024], [3.266, 4.154, 12.238], [3.136, 6.677, 15.15], [9.915, 10.387, 11.047], [5.149, 1.907, 15.129], [1.362, 8.584, 10.732], [3.482, 8.942, 12.248], [8.983, 6.82, 19.131], [4.68, 5.286, 16.047], [9.275, 4.29, 14.213], [5.153, 1.368, 12.822], [3.122, 0.661, 12.05], [2.209, 10.374, 16.982], [4.277, 1.299, 19.77], [8.634, 8.293, 16.881]]}, "structure_after_r2SCAN": {"cell_angstrom": [10.5, 10.5, 29.0], "elements": "Si Si O O O Si O Si Si O O Si O O Si O O O O O O Si O O Si Si Si Si O O O Si O O O O Si O Si O O O O O Si O O O Si O O Si O Si O O Si O O O Si O Si O O O O O Si O Si O O O O Hf O Hf O Hf O O Hf O Hf Hf O O Hf O O O Hf O Hf O Hf O O O Hf O Hf O Hf Hf O Hf O O O O O O O O O O O O Hf O O O O Hf Hf O O Hf O O O Hf Hf Hf O Hf O O Hf O O O O O O Dy Dy Dy O O O O Zr O O O Dy O O Dy Dy Zr O", "tags": "011011000100011110110110101111011001110111111100100100111010000011000100212111112222122221121212211111221112212111212121221212121222212221112211111111111111111111111", "positions_angstrom": [[5.265, 9.789, 6.156], [7.633, 5.686, 9.195], [0.337, 4.852, 11.413], [4.364, 3.748, 6.561], [8.59, 4.942, 10.226], [9.45, 1.299, 11.569], [2.082, 4.79, 7.212], [4.171, 7.804, 8.169], [0.012, 1.104, 6.883], [1.423, 4.118, 14.086], [4.382, 6.175, 7.889], [0.307, 8.926, 5.892], [2.952, 1.602, 7.366], [4.052, 3.444, 14.429], [10.314, 8.802, 10.873], [5.338, 2.988, 16.542], [7.206, 7.847, 12.49], [5.263, 8.869, 7.534], [7.039, 2.894, 13.442], [9.888, 7.956, 12.249], [6.665, 4.502, 8.682], [2.878, 7.989, 10.944], [1.791, 2.94, 9.093], [0.81, 10.486, 5.995], [8.591, 8.078, 13.33], [8.231, 9.89, 6.128], [3.907, 5.261, 11.354], [6.673, 6.455, 11.833], [2.38, 1.825, 13.157], [7.828, 1.08, 11.635], [0.596, 0.721, 8.381], [2.225, 3.153, 18.022], [10.006, 1.494, 13.058], [3.448, 6.298, 5.52], [4.139, 8.991, 5.23], [5.118, 6.054, 12.148], [2.72, 3.346, 13.491], [6.904, 1.16, 15.861], [2.056, 1.378, 8.699], [2.755, 6.4, 11.216], [9.383, 8.22, 9.704], [9.385, 0.162, 16.293], [6.776, 6.635, 10.222], [8.742, 9.518, 14.048], [9.991, 4.153, 10.264], [6.202, 2.977, 10.904], [1.498, 8.148, 5.1], [10.365, 4.466, 8.688], [6.617, 2.014, 12.121], [6.758, 9.815, 5.47], [2.825, 8.132, 7.311], [5.639, 3.591, 9.52], [8.307, 6.558, 7.981], [2.994, 7.885, 5.703], [3.93, 8.15, 9.717], [2.82, 0.646, 9.885], [7.742, 4.332, 13.816], [8.932, 0.849, 6.52], [8.864, 6.853, 14.338], [9.318, 9.075, 5.202], [3.603, 5.219, 6.781], [0.397, 2.699, 6.773], [4.455, 2.186, 7.168], [5.073, 0.924, 6.331], [4.42, 4.565, 9.984], [9.756, 2.551, 10.581], [5.297, 2.321, 8.567], [10.45, 8.149, 7.31], [1.056, 3.74, 7.881], [7.561, 5.274, 12.506], [9.045, 8.014, 8.139], [8.076, 9.159, 7.561], [2.05, 5.481, 23.649], [9.042, 2.959, 16.624], [9.045, 5.481, 23.646], [-0.014, 0.285, 14.552], [6.939, 4.919, 15.081], [4.021, 5.169, 19.612], [5.566, 6.65, 19.578], [9.992, 8.325, 18.205], [9.038, 2.671, 23.705], [2.044, 0.23, 23.655], [0.296, 1.522, 23.283], [0.3, 0.269, 21.7], [7.322, -0.054, 19.535], [9.052, 9.36, 22.186], [9.05, 0.232, 23.657], [0.295, 2.995, 21.897], [3.797, 6.77, 23.281], [6.175, 6.815, 16.708], [5.532, 9.67, 20.128], [5.547, 7.92, 23.708], [7.246, 5.495, 19.583], [5.543, 0.23, 23.642], [1.989, 6.715, 16.684], [7.305, 0.263, 21.699], [2.048, 4.108, 22.178], [8.452, 1.463, 18.714], [3.407, 8.332, 16.632], [3.658, 10.072, 18.502], [7.5, 9.692, 15.894], [5.933, 1.542, 18.907], [9.042, 4.106, 22.18], [7.283, 5.517, 21.699], [10.217, 1.371, 17.75], [7.141, 2.57, 17.409], [1.585, 9.718, 14.462], [5.54, 4.11, 22.182], [2.05, 2.673, 23.706], [8.95, 4.34, 20.123], [2.047, 7.923, 23.707], [3.62, 6.011, 17.846], [3.892, 0.333, 15.365], [2.336, 3.998, 16.644], [7.302, 8.241, 21.896], [8.852, 9.185, 19.899], [5.542, 5.478, 23.66], [0.902, 6.883, 18.765], [3.785, 0.261, 21.694], [0.56, 3.523, 18.258], [5.548, 9.352, 22.178], [5.54, 2.671, 23.706], [0.844, 8.335, 16.674], [3.798, 8.237, 21.889], [6.788, 9.578, 17.799], [3.792, 1.521, 23.275], [0.241, 3.734, 15.777], [3.794, 2.985, 21.881], [5.685, 4.164, 20.108], [7.296, 6.77, 23.283], [0.3, 8.241, 21.886], [0.302, 5.518, 21.694], [7.29, 2.991, 21.887], [0.164, 5.198, 19.519], [0.3, 6.774, 23.277], [2.049, 9.359, 22.18], [3.801, 5.514, 21.698], [7.991, 6.214, 16.45], [5.981, 9.026, 14.881], [2.031, 4.632, 20.093], [7.293, 1.524, 23.277], [9.052, 7.921, 23.709], [7.176, 4.576, 17.784], [2.035, 1.552, 18.201], [0.815, 1.674, 15.879], [0.166, 5.68, 16.159], [0.385, 10.14, 18.421], [10.67, 5.764, 13.27], [3.892, 8.586, 14.521], [5.047, 8.252, 18.14], [3.646, 3.232, 18.849], [3.219, 4.072, 12.139], [3.073, 6.419, 14.99], [10.081, 10.38, 11.051], [5.14, 1.707, 14.944], [1.377, 8.507, 10.614], [3.443, 8.828, 12.211], [8.836, 6.423, 18.58], [4.711, 5.03, 15.969], [9.328, 4.199, 14.146], [5.34, 1.195, 12.713], [3.372, 0.522, 11.886], [2.205, 10.169, 16.814], [4.138, 1.065, 19.529], [8.634, 8.108, 16.686]]}, "notes_on_the_results": {"known_limit": "Where our DFT code holds a lanthanide's 4f shell in the core, it uses pslibrary's PAW files with an added f projector. That projector was set by agreement with VASP, so a repeat in VASP isn't wholly independent. "}, "run_times": ["melt and quench of 2 cells with the learned potential PET-MAD, 64 runs (165 atoms): 3,005 to 5,240 s each on 4 vCPUs (AMD EPYC).", "r²SCAN relaxation in our DFT code, 128 runs (165 atoms): 149 to 958 s each on 16 vCPUs (AMD EPYC, Intel Xeon).", "HSE06 single point in our DFT code, 4 runs (165 atoms): 611 to 1,019 s each on 16 vCPUs (AMD EPYC, Intel Xeon)."]}